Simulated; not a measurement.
{"formula": "C", "crystal": "diamond", "space_group": "Fd-3m", "property": "how much a point defect lowers the lattice thermal conductivity", "of": {"defect": "Ir on C's site", "site": "8a (0.125, 0.125, 0.125)", "charge": 1, "unpaired_electrons": 0, "guest's_distance_from_that_site_in_r²SCAN_Å": 0.0, "masses_amu": {"Ir": 192.2, "C": 12.0}, "1e20_per_cm3_as_percent_of_the_atoms": 0.056}, "series": ["Defects on C's site in diamond, at a charge of +1, as scatterers of heat", "Ir on C's site in diamond, at each charge, as a scatterer of heat", "Ir on C's site in different crystals, at a charge of +1, as a scatterer of heat"], "method": {"programs": "VASP 6.6.1 for the forces, phono3py 4.13 for three-phonon scattering and the Boltzmann equation, FourPhonon 1.3 for four-phonon scattering, and our own scripts for the sum over the three lowest branches, isotope scattering (by Tamura's formula), relaxations, force constants and T-matrix", "steps": ["The defect's spin and starting structure were taken from a separate search of ours in VASP, among several structures. By that search's energies in r²SCAN, set against HSE06's band edges, this is its stable charge for Fermi levels from 0 to 3.29 eV above the valence-band top, in a gap of 5.3 eV.", "It was relaxed in r²SCAN in supercells of 64 and 216 sites, and from r²SCAN's structure in HSE06 and in PBEsol in 64, each at that method's own lattice constants, in a uniform background charge. Since one k-point can distort a defect in the small supercell, r²SCAN relaxed it there with 4 symmetric ones, and the force that one alone then leaves was taken out of the other two methods' relaxations. Its distances and stretching constants are given for the large supercell in r²SCAN, and for the small one in the other two.", "In each of those, force constants were calculated for the guest and its first neighbours, and for any far-moved or spin-bearing atoms and their neighbours, by moves of ±0.02 Å, with symmetry used for equivalent atoms. In r²SCAN's small supercell that was done for the nearest 17 atoms, out to about the second neighbours, and every method takes the outer ones' part from there. HSE06 and PBEsol take the change from the small supercell to the large one from r²SCAN. Further out, to about 7 Å, the change in the force constants comes from the defect's strain and the pure crystal's third-order constants.", "Each phonon's rate of scattering is the T-matrix's, which holds to all orders for one defect in an endless crystal (after Mingo and others, 2010). It's averaged over the defect's orientations, multiplied by the concentration, and added to the phonon's other rates. A rate that is given for a frequency is a weighted mean over the phonons within about 12% of it, each scaled to it as the fourth power (or within about 20% and as the square, for the pure crystal's). So near a sharp resonance it can be far from the rate at that very frequency. Mass and bonds interfere, so their separate parts don't add up to the whole. A resonance here is a frequency at which one scattering channel's phase shift rises through an odd multiple of π/2, where that channel scatters as strongly as it can. It may be sharp or very broad, and is counted only if the shift goes on by at least 0.1π before it falls back. The shifts are found with the crystal's spectrum smoothed over about 0.2% of its highest frequency, so a resonance that needs a sharper feature of that spectrum, such as a flat band's edge, isn't counted. In 200 tests on coarser grids of frequencies and wavevectors, 96% gave the same result within 3%. In the others the lowest resonance moved by up to 60%, or was found on only one grid.", "The pure crystal was relaxed in each method, at 0 K and with no thermal expansion. HSE06's was relaxed in r²SCAN with the hybrid's change in the forces and stress added, as found in a supercell of 64 atoms.", "Its harmonic force constants come from moving each atom by ±0.02 Å, in r²SCAN in a supercell of 216 atoms. HSE06's and PBEsol's are those, plus the method's own difference from r²SCAN in 64 atoms. Each supercell has one k-point, away from Γ, and a cutoff of 420 eV.", "Its third- and fourth-order constants were fitted to the forces in small, randomly shaken supercells, in r²SCAN and in PBEsol. HSE06 has no fit of its own. It takes r²SCAN's, with the third order multiplied by 1.06, the ratio of the two methods' cubic forces in one shaken supercell.", "The conductivity is the lattice's alone, with three-phonon, four-phonon and natural isotope scattering, and is a mean over directions unless one is named. Relaxation times were summed over a mesh of 29,791 wavevectors, except in the three lowest branches, which our own script summed over 6,000 distinct ones that crowd towards Γ. There the three- and four-phonon rates are interpolated, with the three-phonon ones near Γ calculated on meshes two and four times as fine. For longer waves than were calculated, both are taken to fall as the square of the frequency. What the full solution of the Boltzmann equation adds to the relaxation times' result was taken from a mesh of 9,261 wavevectors, and the tunnelling between branches was added."], "known_error": "This method missed our pass mark against measurements at 300 K. For 11 impurities that give few free carriers, r²SCAN's added thermal resistivity is typically off by a factor of 1.6, either way, where the mark was 1.5. The worst three are off by 2.5 to 3, and the conductivity itself typically by 22%. Of 21 pairs of their samples that differ clearly, 15 are in the right order. A twelfth impurity gave no result. It's much worse for dopants that give free carriers. For five in Si, 3C-SiC and GaN, the measured added resistivity is typically four times r²SCAN's, and can be far more, probably because the carriers' own scattering is left out. So these values aren't those of a crystal with that many free carriers. The change in the force constants is cut off beyond the nearest atoms, in every method alike. Against r²SCAN's own forces for a frozen sound wave, on ten dopants, that put the bonds' part of the scattering off by about 10% in the middle of the acoustic band, and by a typical factor of 1.5 (2.7 at worst) at the lowest frequencies tested, either way. Against published calculations of 12 defects, r²SCAN's added resistivity is within 40% for nine. For three shallow dopants it's about two to four times smaller than theirs, which we haven't explained."}, "results": {"r²SCAN": {"mean_conductivity_at_300_K_without_free_carriers_W_per_m_K": {"pure": 2250, "1e17 per cm³": 2220, "1e18 per cm³": 2060, "1e19 per cm³": 1450, "1e20 per cm³": 470, "1e21 per cm³": 92.0}, "defects_per_cm3_that_lower_it_by": {"a tenth": 1.3e+18, "half": 2e+19}, "with_1e20_defects_per_cm3": {"fall_at_300_K_percent": 79, "added_thermal_resistivity_at_300_K_m_K_per_kW": 1.7, "conductivity_at_300_K_with_part_of_the_scattering_W_per_m_K": {"the change of mass alone": 487, "the change of the bonds alone": 966}, "other_conductivities_W_per_m_K": {"at 200 K": {"pure": 4770, "with_defects": 483}, "at 400 K": {"pure": 1540, "with_defects": 467}, "at 600 K": {"pure": 964, "with_defects": 424}, "with boundaries that limit free paths to 20 nm, at 300 K": {"pure": 77.9, "with_defects": 63.8}, "with boundaries that limit free paths to 100 nm, at 300 K": {"pure": 314, "with_defects": 177}, "with boundaries that limit free paths to 1000 nm, at 300 K": {"pure": 1220, "with_defects": 337}}, "below_which_half_of_the_heat_is_carried_by_relaxation_times_at_300_K": {"frequency_THz": {"pure": 14}, "free_path_nm": {"pure": 500}}, "mean_scattering_rates_of_phonons_at_300_K_per_ns": {"4 THz": {"by_the_defects": 72, "by_their_mass_alone": 31, "by_their_bonds_alone": 0.11, "in_the_pure_crystal": 4.3}, "6 THz": {"by_the_defects": 330, "by_their_mass_alone": 1600, "by_their_bonds_alone": 0.58, "in_the_pure_crystal": 8.7}, "8 THz": {"by_the_defects": 68, "by_their_mass_alone": 220, "by_their_bonds_alone": 2.0, "in_the_pure_crystal": 13}, "12 THz": {"by_the_defects": 47, "by_their_mass_alone": 73, "by_their_bonds_alone": 18, "in_the_pure_crystal": 19}, "16 THz": {"by_the_defects": 86, "by_their_mass_alone": 54, "by_their_bonds_alone": 170, "in_the_pure_crystal": 21}, "24 THz": {"by_the_defects": 110, "by_their_mass_alone": 76, "by_their_bonds_alone": 93, "in_the_pure_crystal": 40}}}, "lowest_resonance": {"frequency_THz": 5.0}, "the_guest's_neighbours": [{"to": "4 C", "distance_Å": 1.83, "stretching_constant_eV_per_Å2": 33.7}], "C's_neighbours_in_the_pure_crystal": [{"to": "4 C", "distance_Å": 1.54, "stretching_constant_eV_per_Å2": 13.8}], "principal_stiffnesses_against_moving_that_atom_alone_eV_per_Å2": {"Ir": [55.7, 55.7, 55.7], "C in the pure crystal": [46.2, 46.2, 46.2]}}, "HSE06": {"mean_conductivity_at_300_K_without_free_carriers_W_per_m_K": {"pure": 2510, "1e17 per cm³": 2470, "1e18 per cm³": 2280, "1e19 per cm³": 1580, "1e20 per cm³": 506, "1e21 per cm³": 97.9}, "defects_per_cm3_that_lower_it_by": {"a tenth": 1.1e+18, "half": 1.9e+19}, "with_1e20_defects_per_cm3": {"fall_at_300_K_percent": 80, "added_thermal_resistivity_at_300_K_m_K_per_kW": 1.6, "conductivity_at_300_K_with_part_of_the_scattering_W_per_m_K": {"the change of mass alone": 511, "the change of the bonds alone": 1070}, "other_conductivities_W_per_m_K": {"at 200 K": {"pure": 5440, "with_defects": 518}, "at 400 K": {"pure": 1700, "with_defects": 504}, "at 600 K": {"pure": 1060, "with_defects": 461}, "with boundaries that limit free paths to 20 nm, at 300 K": {"pure": 79.3, "with_defects": 65.3}, "with boundaries that limit free paths to 100 nm, at 300 K": {"pure": 323, "with_defects": 184}, "with boundaries that limit free paths to 1000 nm, at 300 K": {"pure": 1300, "with_defects": 356}}, "below_which_half_of_the_heat_is_carried_by_relaxation_times_at_300_K": {"frequency_THz": {"pure": 14}, "free_path_nm": {"pure": 580}}, "mean_scattering_rates_of_phonons_at_300_K_per_ns": {"4 THz": {"by_the_defects": 80, "by_their_mass_alone": 28, "by_their_bonds_alone": 0.12, "in_the_pure_crystal": 3.3}, "6 THz": {"by_the_defects": 250, "by_their_mass_alone": 1500, "by_their_bonds_alone": 0.62, "in_the_pure_crystal": 6.9}, "8 THz": {"by_the_defects": 59, "by_their_mass_alone": 240, "by_their_bonds_alone": 2.2, "in_the_pure_crystal": 11}, "12 THz": {"by_the_defects": 45, "by_their_mass_alone": 76, "by_their_bonds_alone": 20, "in_the_pure_crystal": 17}, "16 THz": {"by_the_defects": 86, "by_their_mass_alone": 55, "by_their_bonds_alone": 170, "in_the_pure_crystal": 19}, "24 THz": {"by_the_defects": 110, "by_their_mass_alone": 75, "by_their_bonds_alone": 96, "in_the_pure_crystal": 38}}}, "lowest_resonance": {"frequency_THz": 5.0}, "the_guest's_neighbours": [{"to": "4 C", "distance_Å": 1.82, "stretching_constant_eV_per_Å2": 36.2}], "C's_neighbours_in_the_pure_crystal": [{"to": "4 C", "distance_Å": 1.53, "stretching_constant_eV_per_Å2": 15.6}], "principal_stiffnesses_against_moving_that_atom_alone_eV_per_Å2": {"Ir": [55.9, 55.9, 55.9], "C in the pure crystal": [48.9, 48.9, 48.9]}}, "PBEsol": {"mean_conductivity_at_300_K_without_free_carriers_W_per_m_K": {"pure": 2220, "1e17 per cm³": 2190, "1e18 per cm³": 2040, "1e19 per cm³": 1440, "1e20 per cm³": 476, "1e21 per cm³": 92.6}, "defects_per_cm3_that_lower_it_by": {"a tenth": 1.3e+18, "half": 2.1e+19}, "with_1e20_defects_per_cm3": {"fall_at_300_K_percent": 79, "added_thermal_resistivity_at_300_K_m_K_per_kW": 1.7, "conductivity_at_300_K_with_part_of_the_scattering_W_per_m_K": {"the change of mass alone": 486, "the change of the bonds alone": 956}, "other_conductivities_W_per_m_K": {"at 200 K": {"pure": 4770, "with_defects": 494}, "at 400 K": {"pure": 1510, "with_defects": 468}, "at 600 K": {"pure": 934, "with_defects": 420}, "with boundaries that limit free paths to 20 nm, at 300 K": {"pure": 79.5, "with_defects": 65.2}, "with boundaries that limit free paths to 100 nm, at 300 K": {"pure": 319, "with_defects": 181}, "with boundaries that limit free paths to 1000 nm, at 300 K": {"pure": 1210, "with_defects": 344}}, "below_which_half_of_the_heat_is_carried_by_relaxation_times_at_300_K": {"frequency_THz": {"pure": 14}, "free_path_nm": {"pure": 490}}, "mean_scattering_rates_of_phonons_at_300_K_per_ns": {"4 THz": {"by_the_defects": 120, "by_their_mass_alone": 35, "by_their_bonds_alone": 0.13, "in_the_pure_crystal": 4.1}, "6 THz": {"by_the_defects": 180, "by_their_mass_alone": 1500, "by_their_bonds_alone": 0.69, "in_the_pure_crystal": 8.2}, "8 THz": {"by_the_defects": 54, "by_their_mass_alone": 190, "by_their_bonds_alone": 2.4, "in_the_pure_crystal": 13}, "12 THz": {"by_the_defects": 45, "by_their_mass_alone": 70, "by_their_bonds_alone": 26, "in_the_pure_crystal": 19}, "16 THz": {"by_the_defects": 99, "by_their_mass_alone": 54, "by_their_bonds_alone": 160, "in_the_pure_crystal": 22}, "24 THz": {"by_the_defects": 100, "by_their_mass_alone": 80, "by_their_bonds_alone": 84, "in_the_pure_crystal": 42}}}, "lowest_resonance": {"frequency_THz": 4.8}, "the_guest's_neighbours": [{"to": "4 C", "distance_Å": 1.83, "stretching_constant_eV_per_Å2": 34.2}], "C's_neighbours_in_the_pure_crystal": [{"to": "4 C", "distance_Å": 1.54, "stretching_constant_eV_per_Å2": 14.2}], "principal_stiffnesses_against_moving_that_atom_alone_eV_per_Å2": {"Ir": [53.1, 53.1, 53.1], "C in the pure crystal": [45.1, 45.1, 45.1]}}}, "agreement": "At 300 K, 1e20 of these defects per cm³ lower the mean conductivity by 79% in r²SCAN, 80% in HSE06 and 79% in PBEsol. So the methods agree closely on the added resistivity, whose largest value is 1.07 times the smallest. Beside that of the C that it replaces, the guest's mean stiffness is 21% higher in r²SCAN, 14% higher in HSE06 and 18% higher in PBEsol. In every method the change of mass alone scatters more than that of the bonds. The lowest resonance is at 5.0 THz in r²SCAN, 5.0 THz in HSE06 and 4.8 THz in PBEsol.", "structure": {"host": {"cell_in_Å": {"r²SCAN": {"a": 3.561}, "HSE06": {"a": 3.543}, "PBEsol": {"a": 3.555}}, "sites_in_r²SCAN": [["C", "8a", 0.125, 0.125, 0.125]], "origin_choice": 2, "starting_structure": "a measured one from the Crystallography Open Database"}, "the_guest's_place_in_r²SCAN_as_fractions_of_the_cell": [0.126, 0.124, 0.124], "nearby_atoms_in_r²SCAN_in_Å_from_the_guest_with_x_along_a_and_y_in_the_plane_of_a_and_b": [["Ir", 0.0, 0.0, 0.0], ["C", 1.06, -1.06, 1.06], ["C", 1.06, 1.06, -1.06], ["C", -1.06, 1.06, 1.06], ["C", -1.06, -1.06, -1.06], ["C", -0.02, 1.83, 1.83], ["C", -0.02, -1.83, -1.83], ["C", -1.83, -1.83, -0.01], ["C", -1.83, 0.02, 1.83], ["C", 1.83, 1.83, -0.01], ["C", 1.83, 0.02, -1.83], ["C", 0.01, 1.83, -1.83], ["C", -1.83, -0.01, -1.83], ["C", -1.83, 1.83, 0.02], ["C", 0.01, -1.83, 1.83], ["C", 1.83, -1.83, 0.02], ["C", 1.83, -0.01, 1.83]]}, "notes": {"on all the methods": ["These values are for this defect alone, spread at random, with no clusters or precipitates. The higher concentrations may be far more than the crystal can dissolve.", "A charged defect comes with free carriers or with other defects that balance its charge, and their own scattering is left out, as is any heat that carriers conduct. For a shallow dopant, the free carriers can scatter more than the dopant does.", "Spin–orbit coupling is left out.", "In r²SCAN, the added resistivity at 1e20 per cm³ changes by 0.95% without the finest mesh of wavevectors, by relaxation times, and by 0.3% if the second neighbours' own force constants come from the strain alone.", "In the small supercell, one k-point leaves a force of up to 0.28 eV/Å in r²SCAN on the structure that was relaxed with several. So the defect feels its periodic images strongly there, and the other methods' differences from r²SCAN are less sure.", "The pure crystal's own force constants and scattering rates were calculated once beforehand, in 65 core-hours, which the runs below leave out.", "VASP prints its BRMIX warning once in a charged cell's first, rough run, since that starts from neutral atoms' density. That one is harmless."]}, "run_times": ["r²SCAN relaxation in VASP (64 atoms): 139 s on 32 vCPUs (AMD EPYC).", "r²SCAN relaxation in VASP, 2 runs (64 to 216 atoms): 32 to 722 s each on 16 vCPUs (AMD EPYC).", "r²SCAN force constants in VASP, 2 runs (64 to 216 atoms): 276 to 1,956 s each on 16 vCPUs (AMD EPYC).", "the change in the force constants, and the supercell's stability, 4 runs: 2 to 3 s each on 4 vCPUs (AMD EPYC).", "the change in the force constants, matched between the supercells, 3 runs: 1 to 2 s each on 4 vCPUs (Intel Xeon).", "the T-matrix, and the Boltzmann equation in phono3py, 3 runs: 296 to 391 s each on 16 vCPUs (AMD EPYC, Intel Xeon).", "the scattering's phase shifts, for any resonances, 3 runs: 75 to 89 s each on 16 vCPUs (AMD EPYC, Intel Xeon).", "HSE06 relaxation in VASP (64 atoms): 148 s on 16 vCPUs (AMD EPYC).", "HSE06 force constants in VASP (64 atoms): 522 s on 16 vCPUs (AMD EPYC).", "PBEsol relaxation in VASP (64 atoms): 41 s on 16 vCPUs (AMD EPYC).", "PBEsol force constants in VASP (64 atoms): 178 s on 16 vCPUs (AMD EPYC)."]}